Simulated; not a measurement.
{"formula": "TiCuGaSi", "space_group": "P4/nmm", "property": "electric field gradients and quadrupole couplings", "method": {"name": "r²SCAN", "program": "dft", "known_error": "In our tests on 74 crystals, 83 quadrupole couplings of various elements lay typically 10% from the measured ones, and within 25% four times in five, though small ones can be far off."}, "notes": ["The gradients are for atoms at rest. Vzz is the tensor's principal value of largest size. A coupling is the size of eQVzz/h, for the isotope's tabulated quadrupole moment Q (Stone, IAEA, INDC(NDS)-0833, 2021)."], "caution": "Some of these results are doubtful; see the notes after them.", "values": {"sites": {"Ti": {"Vzz_1e21_V_per_m2": 0.13, "asymmetry": 0.0, "isotope": "49Ti", "quadrupole_coupling_size_MHz": 0.749, "highest_NQR_line_MHz": 0.161}, "Cu": {"Vzz_1e21_V_per_m2": -0.11, "asymmetry": 0.0, "Vzz_axis": "along c", "isotope": "63Cu", "quadrupole_coupling_size_MHz": 0.597, "highest_NQR_line_MHz": 0.298}, "Ga": {"Vzz_1e21_V_per_m2": -0.95, "asymmetry": 0.0, "isotope": "69Ga", "quadrupole_coupling_size_MHz": 3.91, "highest_NQR_line_MHz": 1.96}, "Si": {"Vzz_1e21_V_per_m2": 4.33, "asymmetry": 0.0}}}, "structure": {"origin_choice": 2, "cell": {"a": 3.653, "c": 8.491}, "sites": [["Ti", "2c", 0.25, 0.25, 0.2479], ["Cu", "2a", 0.75, 0.25, 0], ["Ga", "2b", 0.75, 0.25, 0.5], ["Si", "2c", 0.25, 0.25, 0.8077]], "relaxed_in": "r²SCAN", "starting_structure": "a calculated one from the Alexandria database"}, "ground_state": {"method": "r²SCAN", "program": "dft", "energy_above_hull_meV_per_atom": 80, "magnetic_order": "none"}, "notes_on_the_results": {"notes": ["At Cu, a coarser mesh of k-points changes the gradient by 8%.", "By Löwdin's projections, Cu's d orbitals hold 9.68 electrons, and dxy + dx²−y² − (dxz + dyz)/2 − dz² is +0.04, with z along the axis of Vzz. These counts move charge from anions to cations, so they compare only between sites with like neighbours, and to about 0.03 electron. A positive imbalance makes Vzz more positive, but uneven p orbitals, which aren't counted, often outweigh it.", "At Ti, Ga and Si, a coarser mesh of k-points may change the gradient by up to a quarter, or by 0.04 × 10²¹ V/m² where it is small."]}, "run_times": {"this_property": ["r²SCAN single point with electric field gradients (8 atoms, 3,388 k-points): 23 s on 16 vCPUs (Intel Xeon).", "r²SCAN single point with electric field gradients (8 atoms, 1,620 k-points): 33 s on 4 vCPUs (Intel Xeon).", "r²SCAN single point (8 atoms, 768 k-points): 31 s on 4 vCPUs (Intel Xeon).", "Together these used 10 vCPU-minutes."]}}